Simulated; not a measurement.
{"formula": "Zr2Ga", "space_group": "I4/mcm", "property": "vacancy", "of": {"defect": "Zr vacancy", "ends_as": "Ga on Zr's site beside a vacancy of Ga", "charge": 0}, "method": {"name": "r²SCAN supercell, relaxed in a fixed cell", "program": "dft", "known_error": "In 25 pure metals the vacancy's energy was 0.3 eV from the measured one on average and up to 1.1 eV off; no alloy or metallic compound was checked, and of magnetic compounds only two oxides, whose O vacancies were 0.3 and 0.9 eV too high."}, "notes": ["It is in a supercell of 48 atoms that repeats every 10.9 Å.", "In the compound the chemical potential of Zr is at most its element's, and wherever it is lower, the vacancy costs less by as much."], "caution": "The crystal's structure or ground state is in some doubt; see the notes after the results.", "values": {"formation_energy_with_its_atom_put_in_its_element_eV": 3.03, "the_same_with_no_atom_moved_eV": 4.01, "element_as": "ω-Zr (space group P6/mmm, lower in r²SCAN than its usual form)", "change_of_net_moment_muB": 0.0}, "structure": {"cell": {"a": 6.7, "c": 5.441}, "sites": [["Zr", "8h", 0.154, 0.654, 0], ["Ga", "4a", 0, 0, 0.25]], "relaxed_in": "r²SCAN", "starting_structure": "a measured one from the Crystallography Open Database"}, "ground_state": {"method": "r²SCAN", "program": "dft", "energy_above_hull_meV_per_atom": 0, "magnetic_order": "none"}, "notes_on_the_results": {"notes": ["Relaxing moves the nearest atoms: 4 Ga by between 2.77 Å inwards and 0.08 Å outwards; 7 Zr by 0.02 Å inwards on average. One Ga atom moves into the empty site and leaves its own, so the defect is an antisite beside a vacancy of Ga. The distances that shorten by 0.4 Å or more, to under 3.6 Å, are 1 Ga–Zr from 4.70 to 2.94 Å, 1 Ga–Zr from 4.81 to 3.17 Å, 1 Ga–Zr from 6.08 to 3.33 Å, 1 Ga–Zr from 4.81 to 3.40 Å, 1 Ga–Zr from 4.70 to 3.42 Å, 1 Ga–Ga from 5.46 to 2.82 Å and 3 more, which may include new bonds.", "A learned potential (PET-OMat) gave DFT its first guess. It also pushed the atoms around this vacancy to look for other minima, and the lowest that it reached in that way led DFT to the form that counts. Such a search can miss a still lower one. Also relaxed: the same site from its first guess, 0.64 eV higher (its largest move is Zr's 0.34 Å). That comparison is only on the relaxation's coarser k-points.", "The remaining notes are on the crystal's structure and ground state.", "Learned potentials relaxed some other structures of this formula and put them higher, and DFT didn't calculate them, so one may still be lower."]}, "run_times": {"this_property": ["The learned potential PET-OMat, relaxations of a supercell with a vacancy (47 atoms, 1 defect position): 16 s on 16 vCPUs (Intel Xeon).", "r²SCAN relaxation in a fixed cell, 6 runs (3×3×3 k-mesh): from 55 s (47 atoms, 7 steps) to 2.9 min (47 atoms, spin-polarised, 5 steps) on 16 vCPUs (AMD EPYC), summing to 10 min.", "r²SCAN single point, 12 runs (47 atoms): from 23 s (3×3×3 k-mesh) to 3.9 min (3×3×3 k-mesh, spin-polarised) on 16 vCPUs (AMD EPYC), summing to 24 min.", "r²SCAN single point, 2 runs (6 atoms): 6 s (6×6×6 k-mesh) and 16 s (1,536 k-points) on 4 vCPUs (AMD EPYC).", "Together these used 9.3 vCPU-hours.", "Its runs, timed or not, include those on the perfect crystal, but not any shared ones behind its element's energy."]}}